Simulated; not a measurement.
{"formula": "Cu2CdSnSe4", "space_group": "I-42m", "property": "a calculation that gave no result", "of": {"calculation": "a search for hops corrected by DFT", "settings": {"ion": "Cu", "by": "interstitial", "directions": 1}}, "method": {"name": "a search for hops corrected by DFT, for the crystal as relaxed in r²SCAN", "program": "UPET 0.3.1, and the DFT code"}, "notes": ["The remaining notes are on the crystal's structure and ground state.", "r²SCAN puts Cu's and Ag's filled d levels too high, so such a compound's gap is typically 0.6 to 1.1 eV too narrow, and can close."], "structure": {"cell": {"a": 5.853, "c": 11.467}, "sites": [["Cu", "4d", 0, 0.5, 0.25], ["Cd", "2a", 0, 0, 0], ["Sn", "2b", 0, 0, 0.5], ["Se", "8i", 0.2441, 0.2441, 0.3595]], "relaxed_in": "r²SCAN", "starting_structure": "a measured one from the Crystallography Open Database"}, "ground_state": {"method": "r²SCAN", "program": "dft", "energy_above_hull_meV_per_atom": 7, "magnetic_order": "none"}, "notes_on_the_results": {"notes": ["No barrier is given for interstitial Cu, since one candidate hop's saddle wasn't reached or wasn't sought, and the learned potential's rough energy halfway along it leaves open that this hop gives a lower path. The search ran in the learned potential PET-MAD, in a supercell of 64 atoms that repeats every 11.7 Å, with the crystal's lattice held. The interstitial is neutral, since the crystal is a metal. As the potential relaxes it, without DFT, the interstitial can rest in several forms. Form A is at (0.00, 0.50, 0.00), with 4 Se at 2.62 Å and 2 Cd at 3.02 to 3.06 Å. Form B, which is 0.19 eV higher, is at (0.13, 0.13, 0.18), with 3 Se at 2.40 to 2.43 Å and 1 Cd at 2.65 Å. Form C, which is 0.25 eV higher, is at (0.00, 0.00, 0.25), with 4 Se at 2.46 to 2.53 Å and 1 Sn at 3.03 Å. Form D, which is 0.28 eV higher, is at (0.37, 0.37, 0.19), with 3 Se at 2.37 to 2.42 Å and 1 Sn at 2.70 Å. Energies are counted from the interstitial's lowest form, and the potential's values, with the same correction for the cell's size, are in brackets. Those values, all of the potential's other figures below and the lengths of the hops come from structures that the potential relaxed and DFT didn't. The interstitial's hop calculated in r²SCAN is one from form A to form A, in which 2 atoms move together, by 2.86 and 2.86 Å, with its saddle at 0.19 eV (0.24). For the lowest interstitial and the saddle at 0.19 eV, DFT's energy is that of a structure which the potential relaxed and DFT didn't. The potential's own energies, on structures that it relaxed and DFT didn't, give 0.24 eV. Taken as they stand, DFT's give a path along c at 0.19 eV, which includes 0.00 eV for the cell's size, from structures that the potential relaxed and DFT didn't. That figure fails a check, so it may be far off, and doesn't count as a value. In the supercell the potential has 0.24 eV for the saddle that limits its own easiest path, and on the same structures, with no atom moved, a second potential, PET-OMat, has 0.21 eV."]}, "run_times": {"this_calculation": ["The learned potential PET-MAD, relaxations and nudged elastic bands for an interstitial's hops, then single points of the smaller cell in PET-OMat (65 atoms, at least 20 paths, minima and saddles relaxed again with 321 atoms): 40 min on 16 vCPUs (AMD EPYC).", "The learned potential PET-MAD, finite-difference Hessian to precondition DFT's steps, 2 runs (65 atoms): 66 to 69 s each on 4 vCPUs (AMD EPYC).", "r²SCAN single point, 2 runs (65 atoms, 32 k-points): 95 s to 2.3 min each on 16 vCPUs (AMD EPYC).", "Together these used 12 vCPU-hours."]}}